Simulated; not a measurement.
{"step": "Al(CH3CH(CH2)CH3)3* + CuI* → Al(CH3CH(CH2)CH3)3I* + Cu*", "abbreviations": {"CH3CH(CH2)CH3": "isobutyl, C4H9"}, "face": "η₂-CuAl(001)", "about": "Part of a network of reactions for the thermal atomic layer deposition of CuAl on itself. The slab was cut from the crystal at rev-vdW-DF2's lattice (a = 12.064, b = 4.085, c = 6.914 Å), and is 11.3 Å thick, with its lowest 70% of atoms held and Al and Cu outermost. That cell is monoclinic, with β = 124.9°. In rev-vdW-DF2 it had the lowest surface energy of 43 endings of 6 low-index faces that aren't polar, each in its smallest cell, at chemical potentials midway between those of the film's equilibria with its two neighbouring solids. In rev-vdW-DF2's tests of this slab with Cl, CO and an adatom, a finer k-mesh than the energies' moved an energy of adsorption by up to 0.02 eV (1.6%), a wider cell (where the site was the same) by 0.01 eV (1.1%), and more held layers by 0.05 eV (3.6%), where the percentages are of those energies' mean size. The film is taken to be this form of the crystal, though it may grow in another, or be amorphous.", "method": "Plane-wave PAW DFT in our DFT code. rev-vdW-DF2 made the structures and vibrations, from starts that learned potentials proposed, and r²SCAN+rVV10, optB88-vdW and RPBE are single points on those structures. optB88-vdW is close kin to rev-vdW-DF2, so their agreement shows little, and RPBE has no dispersion, so it binds large fragments too weakly. A star marks what is adsorbed. Each fragment is alone in its cell on a clean face, where a film that grows is crowded and rough. Energies are electronic, with no zero-point energy unless they say so. The slab is Al72Cu66, with its lowest 96 atoms held, in a cell of 1.48 nm² by 30 Å, with a dipole correction. Its k-mesh is 2×2 shifted for structures and 3×3 shifted for energies, which are extrapolated from a Gaussian smearing of 0.2 eV. Each energy had a search for lower electronic states. rev-vdW-DF2's also tested for a magnet, and the other methods have spin only where it found one. Wavenumbers are with the slab held still, so by the reduced mass the stretch of a bond to one of its atoms is too low, by up to about half where that atom is much the lighter. Reactants and products are each at their lowest found, and apart, from runs that aren't among those timed here. For a metal complex that any cycle doses, a whole silane, H2, O2, O3 and N2O, that is only among the forms in which it lands from the gas. Atoms count as bonded within 1.22 times the sum of their covalent radii plus 0.1 Å, and hollows of different stacking aren't told apart.", "search": "The learned potential PET-MAD began 36 scans and 80 guesses with the bonds half made, and refined the lowest, which it also tried at 24 other places. Another learned potential climbed from 32 copies of the lowest tops. DFT tried 1 of the lowest paths, and a lower one may exist. Moves between sites and conformers are taken to be faster than the step. One calculator jumped between all these structures, which is the likely cause of any warning on its trajectory's energy.", "known_errors": ["Against 15 barriers of small molecules on Ru, Rh, Ir and NiAl, derived from measurements (three are those of functionals that match molecular beams, one of them RPBE), the mean absolute error was 0.41 eV (46% of the mean size) in rev-vdW-DF2, 0.50 (55%) in r²SCAN+rVV10, 0.35 (39%) in optB88-vdW and 0.16 (18%) in RPBE. On average rev-vdW-DF2 put the 7 from the gas 0.56 eV (77%) too low, the 5 splittings on the surface 0.29 eV (31%) too low and the 3 recombinations 0.28 eV (22%) too high. In rev-vdW-DF2, 29 differences between them of over 0.2 eV (0.87 on average) were 58% off, and 86% had the right sign. So rev-vdW-DF2 missed our pass mark (0.2 eV and 25%, with differences under 50% off and 85% right in sign). RPBE met it. Trends between faces are barely tested. No measured case had a halogen, a precursor or a large ligand, or was on Mo or a silicide.", "In all 26 whole reactions that were checked against tabulated enthalpies (of metal halides, carbonyls and RuO₄), all four methods put the way from the gaseous precursor to the film too far uphill, by a mean 1.6 to 1.9 eV a molecule (47% to 57% of the mean size). Their spread doesn't show this error, and how it's shared among the steps is unknown.", "A random 162 steps were searched again on PET-MAD alone, about three times as hard and from another seed. In rev-vdW-DF2 its top was over 0.1 eV lower (about 14% of a typical barrier) in 24, and that much higher in 11. Only 10 of the lower ones were converged saddles that lead to the products, and those were at most 0.5 eV lower.", "As a test of the program alone, VASP made r²SCAN+rVV10 single points on the same structures for 1099 steps of smaller fragments without spin. Its barriers differed from our DFT code's by a mean 0.004 eV (0.6% of their mean size), and by at most 0.03."], "outcome": "On the lowest proposed path DFT couldn't converge this step's saddle, so the barrier is only an estimate, which may be too high or too low. The top is no stationary point: DFT relaxed it with its reacting coordinates held where PET-MAD's path was highest, and with springs on any other bond within the adsorbate that was about to part. Its distances from the slab were held too, as a first relaxation slid away from that point or was otherwise unsound. ", "reaction_energy_eV": {"rev-vdW-DF2": 0.63, "r²SCAN+rVV10": 0.85, "optB88-vdW": 0.54, "RPBE": 0.47, "range": "0.38 eV, 61% of their mean size (0.31 eV without RPBE)", "signs": "agree"}, "in_rev-vdW-DF2": {"apart": {"Al(CH3CH(CH2)CH3)3*": "Al to 1 Al and 1 Cu; C to 1 Al", "CuI*": "Cu to 3 Al and 2 Cu; I to 1 Al", "Al(CH3CH(CH2)CH3)3I*": "C to 1 Al; I to 1 Al", "Cu*": "Cu to 3 Al and 2 Cu"}, "at_the_top": {"bonds_to_the_slab_Å": {"Al1–Cu(s)": [2.43], "Al1–Al(s)": [2.84, 3.17], "C2–Al(s)": [2.06], "Cu41–Al(s)": [2.5, 2.5, 2.6], "Cu41–Cu(s)": [2.5, 2.52], "I42–Cu(s)": [2.65]}, "own_bonds_Å": {"Al1–C2": 2.42, "Al1–H4": 2.0, "C2–C5": 1.56, "C5–C7": 1.53, "C5–C11": 1.53, "Al1–C15": 2.0, "C15–C18": 1.54, "C18–C20": 1.53, "C18–C24": 1.53, "Al1–C28": 2.02, "C28–C31": 1.54, "C31–C33": 1.53, "C31–C37": 1.53}, "bader_charge_e": -1.34, "bader_charges_e": {"Al1": 2.07, "C2": -0.76, "C5": 0.07, "C7": 0.02, "C11": 0.01, "C15": -0.64, "C18": 0.08, "C20": 0.01, "C24": 0.03, "C28": -0.67, "C31": 0.08, "C33": 0.02, "C37": 0.02, "Cu41": -0.56, "I42": -0.46}, "work_function_eV": {"clean": 4.1, "with_it": 4.12}, "d_band_centre_of_the_bonded_atoms_when_clean_eV": -3.53, "largest_move_of_a_slab_atom_Å": 0.38, "wavenumbers_cm-1": "32i 24 37 38 45 57 63 70 75 88 94 97 98 104 107 118 121 131 142 148 166 186 194 219 228 242 243 256 267 272 301 329 343 355 375 381 396 416 427 536 568 586 593 632 643 786 810 814 880 890 897 920 925 936 937 938 942 1000 1008 1014 1039 1043 1054 1125 1138 1144 1151 1156 1169 1175 1183 1247 1248 1270 1287 1292 1296 1303 1330 1338 1343 1346 1355 1358 1366 1369 1386 1416 1417 1423 1425 1431 1432 1441 1442 1444 1446 1447 1448 2598 2709 2796 2848 2866 2887 2889 2900 2901 2916 2924 2928 2929 2931 2938 2958 2960 2976 2980 2984 2985 2986 2988 2989 2993 2999 3005", "structure_Å": "Al1 0.00 0.00 2.25; C2 -2.00 1.37 2.16; H3 -2.84 0.68 1.98; H4 -1.53 0.97 3.09; C5 -2.58 2.72 2.67; H6 -3.06 3.23 1.80; C7 -3.69 2.50 3.71; H8 -4.49 1.86 3.30; H9 -3.29 2.01 4.61; H10 -4.14 3.46 4.01; C11 -1.49 3.65 3.20; H12 -0.68 3.78 2.47; H13 -1.89 4.65 3.43; H14 -1.05 3.24 4.12; C15 1.14 0.95 3.60; H16 0.43 1.48 4.27; H17 1.58 0.15 4.23; C18 2.24 1.92 3.16; H19 1.96 2.37 2.17; C20 3.57 1.19 2.96; H21 3.47 0.35 2.26; H22 3.93 0.77 3.92; H23 4.35 1.88 2.59; C24 2.42 3.10 4.12; H25 3.21 3.79 3.77; H26 1.48 3.68 4.22; H27 2.70 2.74 5.12; C28 -0.91 -1.70 2.85; H29 -0.15 -2.20 3.48; H30 -1.04 -2.40 1.99; C31 -2.24 -1.68 3.62; H32 -3.00 -1.12 3.04; C33 -2.08 -1.00 4.98; H34 -1.37 -1.57 5.60; H35 -1.68 0.03 4.89; H36 -3.03 -0.95 5.52; C37 -2.80 -3.10 3.80; H38 -2.98 -3.59 2.83; H39 -2.08 -3.73 4.36; H40 -3.75 -3.10 4.36; Cu41 0.08 -4.45 1.23; I42 2.71 -3.12 2.63; Cu(s) 0.83 0.14 -0.02; Al(s) -1.23 1.61 0.26; Al(s) 0.13 -2.19 -0.04; Cu(s) 0.11 -4.41 -1.27; Al(s) -2.05 -5.19 0.17; Cu(s) 2.21 -3.71 0.09; Al(s) 1.44 -6.17 0.03"}}, "notes": ["Whatever has over nine atoms other than H is in a wider cell than the rest. Each energy is taken against its own cell's clean slab.", "In r²SCAN+rVV10 the top lies below the reactants or the products, so the barrier is only the rise to the higher of those."], "doubts": ["Some of these results are doubtful; see the notes after them."], "notes_on_the_results": {"doubts": ["Al(CH3CH(CH2)CH3)3* has a pose 0.20 eV lower in rev-vdW-DF2 that counts as broken, though its Al–C distance is only 2.77 Å, so its energy depends on where a bond is taken to end."]}, "run_times": ["a search for a fragment's poses with the learned potential PET-MAD (178 atoms): 4,471 s on 16 vCPUs (Intel Xeon).", "a search for a step's saddles with the learned potential PET-MAD (180 atoms): 9,004 s on 16 vCPUs (Intel Xeon).", "rev-vdW-DF2 search for a saddle and its ends in our DFT code, with the learned potential PET-MAD choosing the steps (180 atoms): 3,305 s on 16 vCPUs (Intel Xeon).", "rev-vdW-DF2 relaxation of a slab in our DFT code (138 atoms): 83 s on 16 vCPUs (AMD EPYC).", "rev-vdW-DF2 single point on a slab in our DFT code, with a search for lower electronic states, 3 runs (138 to 180 atoms): 58 to 892 s each on 16 vCPUs (AMD EPYC, Intel Xeon).", "r²SCAN+rVV10 single point on a slab in our DFT code, with a search for lower electronic states, 2 runs (138 to 180 atoms): 311 to 652 s each on 16 vCPUs (AMD EPYC, Intel Xeon).", "optB88-vdW single point on a slab in our DFT code, with a search for lower electronic states, 2 runs (138 to 180 atoms): 181 to 238 s each on 16 vCPUs (Intel Xeon).", "RPBE single point on a slab in our DFT code, with a search for lower electronic states, 2 runs (138 to 180 atoms): 74 to 166 s each on 16 vCPUs (AMD EPYC, Intel Xeon).", "searches for saddles and their ends with a learned potential, and not DFT (180 atoms): 31 s on one shared H100.", "rev-vdW-DF2 relaxation of a held top in our DFT code, with the learned potential PET-MAD choosing the steps (180 atoms): 174 s on 16 vCPUs (AMD EPYC).", "rev-vdW-DF2 force constants of an adsorbate by finite differences in our DFT code, 7 runs (180 atoms): 1,284 to 4,355 s each on 16 vCPUs (AMD EPYC, Intel Xeon)."]}